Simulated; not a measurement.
{"formula": "KCu2H3", "space_group": "Cmcm", "property": "band gap", "method": {"name": "HSE06, without phonons or spin–orbit coupling, but for the values that name the coupling", "program": "our DFT code", "known_error": "In our tests on 80 compounds of Cu or Ag, HSE06 missed the measured gap by 0.35 eV on average, and was usually too narrow."}, "notes": ["HSE06's band edges were sought on its k-mesh, at points where the ground state's bands lie at or near their edges, and where its own levels pointed to a narrower gap. So a place that symmetry doesn't fix is usually taken from those bands, and is only rough.", "Coordinates of k are in the reciprocal axes of the conventional cell."], "values": {"band_gap_eV": 2.66, "gap_type": "indirect", "valence_top_at": "near k = (0.23, 0, 0.46)", "conduction_bottom_at": "zone-boundary point k = (0, 1, 0.5)", "least_direct_gap_eV": 3.0, "least_direct_gap_at": "zone-boundary point k = (0, 1, 0.5)", "band_gap_with_spin_orbit_eV": 2.65}, "structure": {"cell": {"a": 7.655, "b": 9.687, "c": 4.672}, "sites": [["K", "4c", 0, 0.1868, 0.25], ["Cu", "8e", 0.3398, 0, 0], ["H", "4c", 0, 0.5761, 0.25], ["H", "8g", 0.2269, 0.9161, 0.25]], "relaxed_in": "r²SCAN", "starting_structure": "a calculated one, made by putting other elements into a structure from the Materials Project or the Crystallography Open Database and relaxing it with the learned potential PET-OMat"}, "ground_state": {"method": "r²SCAN", "program": "our DFT code", "energy_above_hull_meV_per_atom": 44, "band_gap_eV": 1.87, "magnetic_order": "none"}, "repeats": [{"of": "relaxation and ground state", "report": ["VASP relaxed KCu₂H₃ again in r²SCAN, from our DFT code's structure but with its own starting spins, with VASP's own PAW files and energies of the elements. Our DFT code's values are in brackets.", "It has space group Cmcm, with a = 7.652 Å (7.655 Å), b = 9.678 Å (9.687 Å), c = 4.672 Å (4.672 Å), and no atom shifted by more than 0.004 Å within the cell.", "Formation energy: −0.094 eV per atom (−0.089).", "Volume: 14.41 Å³ per atom (14.44).", "Gap in HSE06: 2.65 eV (2.66).", "Gap in r²SCAN: 1.88 eV (1.87).", "For the gap, VASP ran HSE06 on a coarse k-mesh. Its gap is corrected by the change in our DFT code's from that mesh to the ground state's, which is +0.01 eV."], "run_times": {"this_calculation": ["The learned potential PET-OMat, finite-difference Hessian to precondition DFT's relaxation (12 atoms): 9 s on 4 vCPUs (AMD EPYC).", "Our DFT code, HSE06 single point with band energies (12 atoms, 3×3×3 k-mesh, bands at 2 k-points): 11 s on 16 vCPUs (Intel Xeon)."]}}, {"of": "a study of the band edges with spin–orbit coupling", "report": ["VASP calculated the crystal again in r²SCAN with spin–orbit coupling, self-consistently and with no atom moved. VASP's levels were taken at the k-points of our DFT code's edges. The bands without the coupling are our DFT code's.", "Band gap with the coupling: 1.87 eV, indirect, from a point near k = (0.22, 0.02, 0.44) to a point near k = (0.01, 1, 0.49). Here k is in the reciprocal axes of the conventional cell.", "Without the coupling, neither edge is a threefold level that lies clear of the other bands, so no split-off energy is given.", "The crystal has an inversion, which with time reversal keeps every level twofold, so no band's spins are split."]}], "notes_on_the_results": {"notes": ["The gap with spin–orbit coupling is HSE06's, less the 0.01 eV that the coupling takes from the gap in r²SCAN on this structure."]}, "run_times": {"this_property": ["Our DFT code, HSE06 single point with band energies (12 atoms, 54 k-points, bands at 7 k-points): 23 s on 16 vCPUs (Intel Xeon).", "Our DFT code, r²SCAN+SOC single point with band energies (12 atoms, 54 k-points, with a search for the band edges over many further k-points): 12 s on 16 vCPUs (Intel Xeon).", "Together these used 9.3 vCPU-minutes.", "Of these, the runs added for a study of the band edges with spin–orbit coupling (methods run: r²SCAN+SOC) used 3.2 vCPU-minutes.", "A calculation may also rest on runs that weren't added for it."]}}